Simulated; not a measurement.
{"step": "cyclo[CCHCH2CHCHCHCHCH]* → cyclo[CCCH2CHCHCHCHCH]* + H*", "face": "θ-CuAl₂(101)", "about": "Part of a network of reactions for the thermal atomic layer deposition of CuAl2 on itself. The slab was cut from the crystal at rev-vdW-DF2's lattice (a = 6.044, c = 4.870 Å), and is 6.3 Å thick, with its lowest 42% of atoms held and Al and Cu outermost. In rev-vdW-DF2 its surface energy is 20% above that of the lowest face that was tried, (001), at chemical potentials midway between those of the film's equilibria with its two neighbouring solids. In rev-vdW-DF2's tests of this slab with Cl, CO and an adatom, a finer k-mesh than the energies' moved an energy of adsorption by up to 0.03 eV (2.5%), a wider cell (where the site was the same) by 0.01 eV (1.1%), and more held layers by 0.11 eV (10.4%), where the percentages are of those energies' mean size. By rev-vdW-DF2's static energies this ending would take up more Al even at the film's Al-poor limit, so a lone fragment here binds to a face that would probably be partly covered. The film is taken to be this form of the crystal, though it may grow in another, or be amorphous.", "method": "Plane-wave PAW DFT in our DFT code. rev-vdW-DF2 made the structures and vibrations, from starts that learned potentials proposed, and r²SCAN+rVV10, optB88-vdW and RPBE are single points on those structures. optB88-vdW is close kin to rev-vdW-DF2, so their agreement shows little, and RPBE has no dispersion, so it binds large fragments too weakly. A star marks what is adsorbed. Each fragment is alone in its cell on a clean face, where a film that grows is crowded and rough. Energies are electronic, with no zero-point energy unless they say so. The slab is Al48Cu24, with its lowest 30 atoms held, in a cell of 1.41 nm² by 22.5 Å, with a dipole correction. Its k-mesh is 2×2 shifted for structures and 3×3 shifted for energies, which are extrapolated from a Gaussian smearing of 0.2 eV. Each energy had a search for lower electronic states. rev-vdW-DF2's also tested for a magnet, and the other methods have spin only where it found one. Wavenumbers are with the slab held still, so by the reduced mass the stretch of a bond to one of its atoms is too low, by up to about half where that atom is much the lighter. Reactants and products are each at their lowest found, and apart, from runs that aren't among those timed here. Atoms count as bonded within 1.22 times the sum of their covalent radii plus 0.1 Å, and hollows of different stacking aren't told apart.", "search": "The learned potential PET-MAD began 18 scans and 40 guesses with the bonds half made, and refined the lowest, which it also tried at 24 other places. Another learned potential climbed from 32 copies of the lowest tops. DFT tried 2 of the lowest paths, and a lower one may exist. Moves between sites and conformers are taken to be faster than the step. One calculator jumped between all these structures, which is the likely cause of any warning on its trajectory's energy.", "known_errors": ["Against 15 barriers of small molecules on Ru, Rh, Ir and NiAl, derived from measurements (three are those of functionals that match molecular beams, one of them RPBE), the mean absolute error was 0.41 eV (46% of the mean size) in rev-vdW-DF2, 0.50 (55%) in r²SCAN+rVV10, 0.35 (39%) in optB88-vdW and 0.16 (18%) in RPBE. On average rev-vdW-DF2 put the 7 from the gas 0.56 eV (77%) too low, the 5 splittings on the surface 0.29 eV (31%) too low and the 3 recombinations 0.28 eV (22%) too high. In rev-vdW-DF2, 29 differences between them of over 0.2 eV (0.87 on average) were 58% off, and 86% had the right sign. So rev-vdW-DF2 missed our pass mark (0.2 eV and 25%, with differences under 50% off and 85% right in sign). RPBE met it. Trends between faces are barely tested. No measured case had a halogen, a precursor or a large ligand, or was on Mo or a silicide.", "A random 162 steps were searched again on PET-MAD alone, about three times as hard and from another seed. In rev-vdW-DF2 its top was over 0.1 eV lower (about 14% of a typical barrier) in 24, and that much higher in 11. Only 10 of the lower ones were converged saddles that lead to the products, and those were at most 0.5 eV lower.", "As a test of the program alone, VASP made r²SCAN+rVV10 single points on the same structures for 1099 steps of smaller fragments without spin. Its barriers differed from our DFT code's by a mean 0.004 eV (0.6% of their mean size), and by at most 0.03."], "outcome": "The top is a saddle that was converged on DFT's forces, with a negative curvature along its mode. DFT relaxations from its two sides gave the structures before and after it. Those could stop at 0.05 eV/Å, so either may be a shelf and no true minimum.", "top_above_the_reactants_eV": {"rev-vdW-DF2": 1.13, "r²SCAN+rVV10": 1.22, "optB88-vdW": 1.16, "RPBE": 1.03, "range": "0.19 eV, 17% of their mean size (0.09 eV without RPBE)"}, "reaction_energy_eV": {"rev-vdW-DF2": 0.13, "r²SCAN+rVV10": 0.08, "optB88-vdW": 0.08, "RPBE": 0.05, "range": "0.08 eV, of values near zero (0.05 eV without RPBE)", "signs": "agree"}, "rates": {"about": "By transition-state theory, at kT/h over the highest in free energy of the top and the two sides, with no tunnelling, diffusion or count of equivalent paths. Where two fragments meet, a constant is per site, and is to be multiplied by both coverages. The adsorbate's atoms vibrate harmonically on a rigid slab, with imaginary modes and those under 50 cm⁻¹ raised to that, which understates the entropy of what is loosely bound.", "°C": [200, 300, 400], "forward": {"rev-vdW-DF2_zero_point_change_to_the_top_eV": -0.19, "rev-vdW-DF2_prefactor_over_the_top_at_300_°C_per_s": "8.4e+12", "log10_rate_constant_per_s": {"rev-vdW-DF2": [2.8, 4.6, 5.9], "r²SCAN+rVV10": [1.9, 3.9, 5.3], "optB88-vdW": [2.6, 4.4, 5.8], "RPBE": [3.9, 5.5, 6.7], "range": [2.0, 1.6, 1.4], "range_without_RPBE": [0.9, 0.7, 0.6]}}, "backward": {"rev-vdW-DF2_zero_point_change_to_the_top_eV": -0.05, "rev-vdW-DF2_prefactor_over_the_top_at_300_°C_per_s": "1.1e+13", "log10_rate_constant_per_s": {"rev-vdW-DF2": [2.8, 4.6, 5.9], "r²SCAN+rVV10": [1.4, 3.4, 4.9], "optB88-vdW": [2.1, 4.0, 5.4], "RPBE": [3.1, 4.9, 6.1], "range": [1.7, 1.5, 1.2], "range_without_RPBE": [1.4, 1.2, 1.0]}}}, "in_rev-vdW-DF2": {"apart": {"cyclo[CCHCH2CHCHCHCHCH]*": "C to 1 Al and 1 Cu; C to 1 Al (×2); C to 1 Cu", "cyclo[CCCH2CHCHCHCHCH]*": "C to 1 Al and 1 Cu (×2); C to 1 Al", "H*": "H to 1 Al and 1 Cu"}, "along_the_path": {"before": {"eV_against_the_top_on_the_structures_mesh": -1.06, "parting_C15–H16_Å": 1.1, "bonded": "C to 1 Al and 1 Cu; C to 1 Al; C to 1 Cu"}, "top": {"eV_against_the_top_on_the_structures_mesh": 0.0, "parting_C15–H16_Å": 1.66, "bonded": "C to 1 Al and 1 Cu (×2); C to 1 Al; H to 1 Al"}, "after": {"eV_against_the_top_on_the_structures_mesh": -0.53, "parting_C15–H16_Å": 2.67, "bonded": "C to 1 Al and 1 Cu (×2); C to 1 Al; H to 1 Al and 1 Cu"}}, "at_the_top": {"bonds_to_the_slab_Å": {"C1–Al(s)": [2.01], "C1–Cu(s)": [2.21], "C10–Al(s)": [2.07], "C15–Al(s)": [2.1], "C15–Cu(s)": [2.17], "H16–Al(s)": [1.79]}, "own_bonds_Å": {"C1–C2": 1.45, "C2–C4": 1.37, "C4–C6": 1.45, "C6–C8": 1.37, "C8–C10": 1.47, "C10–C12": 1.54, "C1–C15": 1.4, "C12–C15": 1.51}, "bader_charge_e": -2.08, "bader_charges_e": {"C1": -0.7, "C2": -0.03, "C4": -0.03, "C6": -0.04, "C8": -0.06, "C10": -0.52, "C12": 0.04, "C15": -0.58}, "work_function_eV": {"clean": 4.6, "with_it": 4.37}, "d_band_centre_of_the_bonded_atoms_when_clean_eV": -3.3, "largest_move_of_a_slab_atom_Å": 0.36, "wavenumbers_cm-1": "1169i 60 74 136 149 199 257 280 309 339 348 452 498 602 626 681 737 746 761 799 846 853 892 920 951 964 990 1061 1090 1171 1225 1244 1261 1292 1323 1380 1398 1412 1432 1503 1570 2880 2920 2925 3001 3008 3028 3045", "structure_Å": "C1 0.00 0.00 1.34; C2 -0.77 -0.42 2.50; H3 -1.55 0.28 2.80; C4 -0.77 -1.59 3.21; H5 -1.54 -1.62 3.99; C6 -0.09 -2.86 3.09; H7 -0.64 -3.67 3.59; C8 1.11 -3.27 2.56; H9 1.30 -4.35 2.68; C10 2.20 -2.55 1.89; H11 3.16 -3.01 2.18; C12 2.25 -1.02 2.05; H13 3.30 -0.70 1.90; H14 1.98 -0.76 3.09; C15 1.35 -0.27 1.10; H16 2.15 1.14 0.73; Cu(s) 0.20 -1.37 -0.38; Al(s) -0.96 1.06 -0.07; Al(s) 1.95 -3.15 -0.08; Al(s) 2.26 0.14 -0.76"}}, "run_times": ["a search for a fragment's poses with the learned potential PET-MAD (88 atoms): 714 s on 16 vCPUs (AMD EPYC).", "a search for a step's saddles with the learned potential PET-MAD (88 atoms): 735 s on 16 vCPUs (Intel Xeon).", "rev-vdW-DF2 search for a saddle and its ends in our DFT code, with the learned potential PET-MAD choosing the steps (88 atoms): 840 s on 16 vCPUs (Intel Xeon).", "rev-vdW-DF2 relaxation of a slab in our DFT code (72 atoms): 53 s on 16 vCPUs (Intel Xeon).", "rev-vdW-DF2 single point on a slab in our DFT code, with a search for lower electronic states, 3 runs (72 to 88 atoms): 18 to 276 s each on 16 vCPUs (AMD EPYC, Intel Xeon).", "r²SCAN+rVV10 single point on a slab in our DFT code, with a search for lower electronic states, 2 runs (72 to 88 atoms): 152 to 256 s each on 16 vCPUs (Intel Xeon).", "optB88-vdW single point on a slab in our DFT code, with a search for lower electronic states, 2 runs (72 to 88 atoms): 28 to 35 s each on 16 vCPUs (AMD EPYC).", "RPBE single point on a slab in our DFT code, with a search for lower electronic states, 2 runs (72 to 88 atoms): 21 to 47 s each on 16 vCPUs (AMD EPYC).", "searches for saddles and their ends with a learned potential, and not DFT (88 atoms): 25 s on one shared H100.", "rev-vdW-DF2 force constants of an adsorbate by finite differences in our DFT code, 3 runs (88 atoms): 726 to 1,182 s each on 16 vCPUs (AMD EPYC, Intel Xeon)."]}